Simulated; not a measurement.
{"material": "amorphous Si₁O₀.₄₄N₁.₀₄ on monolayer MoS₂", "family": "amorphous insulators on monolayer channels", "design": {"channel": "MoS2", "host": "Si", "guest": null, "share": 0.5, "nitrogen": 0.7}, "what": "one periodic stack of amorphous Si₁O₀.₄₄N₁.₀₄ and monolayer MoS₂, with two interfaces", "formula": "Mo12H8N60O26S24Si56", "method": "A stack is periodic, with one perfect trigonal prismatic sheet of 12 formula units between the two faces of a film of the insulator. The film was melted and quenched alone by the learned potential PET-MAD, with every mass set to 25 u, and four hydrogens on each face, which extra anions balance (two H₂O in an oxide). Restraints kept it within 21 Å, the anions apart, and each hydrogen on an anion near its face. That potential, with D3's dispersion, laid the sheet on the film and set the stack's height. Then r²SCAN+rVV10 relaxed its atoms for up to about eight steps at Γ, and r²SCAN at one other k-point lined up the sheet and the film's middle by the potentials at their atoms. The insulator's edges are medians over 5 cells of the glass alone, which PET-MAD quenched and r²SCAN relaxed. They are from PBE0 with 1/ε∞ of exact exchange, in one snapshot of PET-MAD's zero-point and 300 K vibrations. The sheet is cut from the 2H crystal, as r²SCAN+rVV10 relaxes that. Its edges are the free sheet's in HSE06, each moved as spin–orbit coupling moves r²SCAN's. The code is our DFT code, but for the crystal, the spin–orbit shifts and the glass's ε∞, which are VASP's.", "check_against_measurements": {"summary": "This method failed its check, against 20 barriers for holes by photoemission on MoS₂ and WS₂ of one or more layers. A change of insulator was 1.31 eV off (root mean square), where 0.5 was allowed and predicting no change gives 1.28. The values were 1.0 eV off, and the worst, one each of TiO₂ and ZnO, 2.5 eV. Three changes of channel on silica were 0.95 eV off, against 0.57. Six conduction edges by internal photoemission were from 0.4 eV too low to 1.4 eV too high. These figures are from before hydrogen was tethered to the anions in the melt. The channel's gap, which the barrier for electrons subtracts, is unchecked, as are the density, the permittivity and the bonds.", "properties": {}}, "caveats": ["The barriers rest on the dipoles of the film's faces, which the potential and the assumed amount of hydrogen set, and the standard errors leave that out. The potential feels no long-range field, and nothing keeps a film unpolarised. So a stack's barriers are for the film's middle, between faces whose own can differ by 2 eV. An insulator that is grown on a sheet may meet it quite differently, and its screening of the sheet's gap isn't included.", "A stack has a gap if r²SCAN gives it over 0.3 eV at its one k-point. The others are averaged in, and the mean is unsound if they are the majority.", "By our own rule, a cell is partly crystallised if its cations' strongest Bragg peak is over half a perfect crystal's. Glassy ones have 0.15 to 0.4 of it, and some lie between.", "The hybrid's gaps of these glasses can miss those of real films by about 2 eV either way. Silica's is 9.9 eV against a measured 8.9 (Afanas'ev and Stesmans, 2000).", "The quick quench leaves defects in some films, such as molecules of water, or silicon with under four anions."], "this_stack": {"electron_barrier_ev": 2.142, "hole_barrier_ev": 1.558, "r2scan_gap_at_one_k_point_ev": 1.343}, "mean_of_all_stacks": {"electron_barrier_ev": null, "hole_barrier_ev": null, "percent_with_a_gap": 43.75}, "partly_crystallised": false, "strongest_bragg_peak_of_the_cations": 0.202, "closest_pair_across_without_hydrogen": {"atoms": "S–Si", "angstrom": 2.43}, "hydrogens_on_no_anion": 0, "oxygens_with_two_or_more_hydrogens": 0, "silicons_with_under_four_anions": 10, "quench_ps": 14.4, "structure_from_learned_potential": {"lattice_angstrom": [[11.0, 0.0, 0.0], [-5.5, 9.526, 0.0], [0.0, 0.0, 27.049]], "sites_fractional": [["Mo", 0.1646, 0.6481, 0.0566], ["S", 0.8308, 0.3141, 0.9991], ["S", 0.8323, 0.317, 0.1136], ["Mo", 0.3297, 0.9795, 0.0578], ["S", 0.9985, 0.6489, 0.999], ["S", 0.9975, 0.6481, 0.114], ["Mo", 0.1646, 0.148, 0.0573], ["S", 0.8312, 0.8142, 0.9986], ["S", 0.8291, 0.8132, 0.1137], ["Mo", 0.3317, 0.4814, 0.0564], ["S", 0.9996, 0.1489, 0.9991], ["S", 0.9978, 0.1484, 0.1141], ["Mo", 0.497, 0.8134, 0.0564], ["S", 0.1654, 0.4822, 0.999], ["S", 0.1654, 0.4817, 0.114], ["Mo", 0.4974, 0.3137, 0.0572], ["S", 0.1638, 0.9815, 0.0006], ["S", 0.1626, 0.9806, 0.1147], ["Mo", 0.6637, 0.6469, 0.0556], ["S", 0.3307, 0.3132, 0.9995], ["S", 0.3311, 0.3154, 0.1146], ["Mo", 0.8317, 0.9809, 0.0563], ["S", 0.4971, 0.6478, 0.9984], ["S", 0.4986, 0.6477, 0.1136], ["Mo", 0.6644, 0.1476, 0.0571], ["S", 0.3309, 0.8149, 0.9995], ["S", 0.3305, 0.8131, 0.1143], ["Mo", 0.8317, 0.482, 0.0563], ["S", 0.4956, 0.1446, 0.0009], ["S", 0.4979, 0.1478, 0.1151], ["Mo", 0.9969, 0.8141, 0.0568], ["S", 0.6646, 0.4784, 0.9989], ["S", 0.6652, 0.4827, 0.1139], ["Mo", 0.9989, 0.3153, 0.0564], ["S", 0.6637, 0.9814, 0.9993], ["S", 0.6656, 0.9805, 0.1133], ["Si", 0.5409, 0.4763, 0.5398], ["Si", 0.4206, 0.6544, 0.5723], ["Si", 0.9953, 0.9861, 0.2696], ["O", 0.7992, 0.8969, 0.4297], ["N", 0.0344, 0.9284, 0.3796], ["N", 0.4344, 0.3149, 0.5181], ["O", 0.019, 0.9197, 0.4787], ["N", 0.4969, 0.4847, 0.6439], ["N", 0.7309, 0.289, 0.3434], ["O", 0.8208, 0.6613, 0.3783], ["Si", 0.3297, 0.1562, 0.2769], ["Si", 0.3932, 0.4582, 0.8651], ["N", 0.8222, 0.9386, 0.2479], ["O", 0.516, 0.197, 0.8947], ["N", 0.6569, 0.0113, 0.3919], ["N", 0.4093, 0.7987, 0.5648], ["Si", 0.6578, 0.3391, 0.3868], ["N", 0.42, 0.0612, 0.8092], ["N", 0.6457, 0.0354, 0.292], ["N", 0.0874, 0.9851, 0.8062], ["Si", 0.8316, 0.4733, 0.5641], ["N", 0.3287, 0.463, 0.7246], ["N", 0.1023, 0.1459, 0.7151], ["Si", 0.667, 0.8538, 0.3913], ["Si", 0.1159, 0.8976, 0.518], ["N", 0.7212, 0.1931, 0.4855], ["N", 0.7808, 0.7134, 0.8258], ["O", 0.7292, 0.056, 0.5733], ["N", 0.4899, 0.0856, 0.552], ["N", 0.9263, 0.8133, 0.291], ["Si", 0.4037, 0.8127, 0.6296], ["N", 0.479, 0.9244, 0.4702], ["Si", 0.572, 0.1051, 0.7763], ["N", 0.4063, 0.3319, 0.2792], ["N", 0.2673, 0.9532, 0.8951], ["N", 0.5896, 0.725, 0.7103], ["Si", 0.3247, 0.5648, 0.7746], ["Si", 0.6296, 0.7137, 0.8196], ["O", 0.9948, 0.8083, 0.5602], ["Si", 0.1063, 0.1389, 0.7811], ["Si", 0.466, 0.9494, 0.2719], ["N", 0.2983, 0.8614, 0.6494], ["Si", 0.5911, 0.3599, 0.8865], ["N", 0.642, 0.8655, 0.8032], ["N", 0.7845, 0.6842, 0.6472], ["N", 0.4908, 0.5913, 0.5361], ["N", 0.8898, 0.8571, 0.7346], ["N", 0.5254, 0.4603, 0.8928], ["Si", 0.5487, 0.8326, 0.749], ["N", 0.2961, 0.1623, 0.3522], ["O", 0.04, 0.1136, 0.3107], ["Si", 0.8582, 0.3671, 0.4656], ["Si", 0.9459, 0.8228, 0.7905], ["N", 0.9977, 0.3658, 0.4465], ["Si", 0.4061, 0.3551, 0.3399], ["O", 0.7194, 0.5089, 0.7645], ["N", 0.5508, 0.6784, 0.4133], ["O", 0.9579, 0.3454, 0.8689], ["Si", 0.2492, 0.783, 0.3532], ["N", 0.6283, 0.2375, 0.7348], ["Si", 0.096, 0.2975, 0.4452], ["Si", 0.678, 0.159, 0.5465], ["N", 0.5298, 0.174, 0.4127], ["Si", 0.968, 0.9672, 0.4302], ["Si", 0.6618, 0.517, 0.6307], ["Si", 0.9534, 0.7579, 0.6167], ["O", 0.1648, 0.2698, 0.4978], ["Si", 0.3846, 0.1612, 0.5558], ["N", 0.1658, 0.0451, 0.2482], ["O", 0.82, 0.1569, 0.2092], ["N", 0.4584, 0.5807, 0.8177], ["N", 0.8954, 0.4226, 0.7851], ["O", 0.7623, 0.3068, 0.5789], ["N", 0.2884, 0.4065, 0.4279], ["Si", 0.2863, 0.2835, 0.7207], ["N", 0.1627, 0.5223, 0.7987], ["Si", 0.7668, 0.3987, 0.7458], ["Si", 0.9668, 0.7734, 0.3482], ["N", 0.5399, 0.9189, 0.2189], ["O", 0.0773, 0.7152, 0.3465], ["Si", 0.4334, 0.028, 0.8731], ["Si", 0.4369, 0.3064, 0.6565], ["O", 0.7423, 0.1532, 0.6595], ["Si", 0.8222, 0.3199, 0.8369], ["N", 0.2318, 0.8417, 0.499], ["Si", 0.4435, 0.5786, 0.679], ["Si", 0.0501, 0.5831, 0.7757], ["Si", 0.1115, 0.1005, 0.3613], ["N", 0.6922, 0.5084, 0.5669], ["N", 0.5163, 0.9412, 0.8836], ["N", 0.6784, 0.7678, 0.3371], ["N", 0.3161, 0.434, 0.3695], ["O", 0.4201, 0.0769, 0.2668], ["N", 0.8364, 0.9567, 0.6581], ["Si", 0.3129, 0.8284, 0.4429], ["Si", 0.6927, 0.1275, 0.3429], ["N", 0.7051, 0.1498, 0.8204], ["Si", 0.6545, 0.6223, 0.3749], ["Si", 0.7286, 0.0157, 0.6322], ["O", 0.6576, 0.6448, 0.2464], ["Si", 0.6006, 0.0773, 0.4414], ["N", 0.9842, 0.6857, 0.8029], ["N", 0.6101, 0.3456, 0.6515], ["O", 0.2252, 0.0488, 0.5422], ["N", 0.0828, 0.6587, 0.7126], ["Si", 0.7562, 0.7801, 0.2802], ["Si", 0.6925, 0.2609, 0.6745], ["N", 0.2908, 0.2181, 0.7789], ["Si", 0.6619, 0.9894, 0.8526], ["N", 0.7967, 0.9924, 0.8844], ["O", 0.3801, 0.7208, 0.7521], ["Si", 0.4011, 0.9153, 0.526], ["O", 0.5585, 0.9807, 0.7389], ["N", 0.3464, 0.8179, 0.3044], ["N", 0.2909, 0.6899, 0.4045], ["O", 0.5695, 0.8985, 0.6448], ["Si", 0.9767, 0.5522, 0.6686], ["N", 0.5702, 0.437, 0.3712], ["N", 0.3761, 0.6384, 0.6338], ["Si", 0.1004, 0.3719, 0.8396], ["O", 0.2927, 0.1469, 0.4471], ["Si", 0.3063, 0.2852, 0.4731], ["Si", 0.3725, 0.5891, 0.4037], ["O", 0.0401, 0.2259, 0.8054], ["N", 0.228, 0.385, 0.8752], ["O", 0.3597, 0.2035, 0.6108], ["O", 0.7695, 0.4199, 0.4316], ["Si", 0.1821, 0.8485, 0.6885], ["O", 0.2367, 0.9507, 0.7362], ["N", 0.0608, 0.8863, 0.6583], ["N", 0.7497, 0.4257, 0.8587], ["Si", 0.8078, 0.5708, 0.818], ["N", 0.2896, 0.9189, 0.3968], ["Si", 0.9944, 0.9864, 0.6889], ["N", 0.0516, 0.1452, 0.413], ["N", 0.847, 0.4092, 0.6901], ["Si", 0.3541, 0.0938, 0.401], ["O", 0.9004, 0.4852, 0.5118], ["Si", 0.2695, 0.0478, 0.7856], ["Si", 0.7149, 0.0111, 0.2385], ["N", 0.9511, 0.5914, 0.6111], ["Si", 0.7587, 0.7915, 0.6893], ["H", 0.4922, 0.848, 0.1919], ["H", 0.7867, 0.2226, 0.2072], ["H", 0.1739, 0.9708, 0.2285], ["H", 0.5807, 0.554, 0.2566], ["H", 0.8909, 0.0258, 0.8683], ["H", 0.2245, 0.861, 0.9133], ["H", 0.8084, 0.0188, 0.9205], ["H", 0.2192, 0.0077, 0.9038]]}, "structure_after_r2scan": {"lattice_angstrom": [[11.0, 0.0, 0.0], [-5.5, 9.526, 0.0], [0.0, 0.0, 27.049]], "sites_fractional": [["Mo", 0.1406, 0.5819, 0.0492], ["S", 0.8075, 0.2454, 0.9899], ["S", 0.8074, 0.2519, 0.1054], ["Mo", 0.3061, 0.9141, 0.0506], ["S", 0.9774, 0.5854, 0.9905], ["S", 0.9714, 0.5788, 0.1063], ["Mo", 0.1411, 0.0825, 0.0502], ["S", 0.8094, 0.7519, 0.9904], ["S", 0.803, 0.7458, 0.1066], ["Mo", 0.3072, 0.4154, 0.0485], ["S", 0.9764, 0.0822, 0.9922], ["S", 0.9736, 0.0829, 0.1073], ["Mo", 0.4736, 0.7491, 0.0494], ["S", 0.1401, 0.4156, 0.9911], ["S", 0.141, 0.415, 0.1068], ["Mo", 0.4725, 0.2464, 0.0473], ["S", 0.1386, 0.9139, 0.9938], ["S", 0.1382, 0.9141, 0.1083], ["Mo", 0.6399, 0.5831, 0.0465], ["S", 0.3042, 0.2468, 0.9907], ["S", 0.3104, 0.2504, 0.1066], ["Mo", 0.8075, 0.9153, 0.0493], ["S", 0.4709, 0.5843, 0.9906], ["S", 0.4754, 0.5815, 0.106], ["Mo", 0.6401, 0.0818, 0.0491], ["S", 0.307, 0.7498, 0.9918], ["S", 0.3067, 0.7471, 0.1077], ["Mo", 0.809, 0.4151, 0.0465], ["S", 0.4694, 0.0746, 0.9923], ["S", 0.4747, 0.0842, 0.1072], ["Mo", 0.9716, 0.7472, 0.0498], ["S", 0.6417, 0.4137, 0.9882], ["S", 0.6413, 0.4158, 0.1034], ["Mo", 0.9743, 0.249, 0.0489], ["S", 0.6399, 0.9147, 0.9919], ["S", 0.6419, 0.9163, 0.1069], ["Si", 0.5476, 0.4933, 0.5409], ["Si", 0.4287, 0.6734, 0.5745], ["Si", 0.9988, 0.9975, 0.2707], ["O", 0.8027, 0.9089, 0.4317], ["N", 0.0375, 0.9408, 0.3813], ["N", 0.4389, 0.3307, 0.5202], ["O", 0.0227, 0.9339, 0.4806], ["N", 0.5034, 0.5014, 0.647], ["N", 0.7408, 0.3049, 0.3455], ["O", 0.8242, 0.6732, 0.3791], ["Si", 0.334, 0.1689, 0.2774], ["Si", 0.4032, 0.4707, 0.8641], ["N", 0.8257, 0.949, 0.2489], ["O", 0.5276, 0.2187, 0.898], ["N", 0.6631, 0.0261, 0.3931], ["N", 0.4147, 0.8159, 0.5671], ["Si", 0.6643, 0.3534, 0.3881], ["N", 0.4286, 0.0801, 0.8115], ["N", 0.6523, 0.0521, 0.2924], ["N", 0.0944, 0.0014, 0.8094], ["Si", 0.8378, 0.4902, 0.5659], ["N", 0.333, 0.4787, 0.7264], ["N", 0.1098, 0.1616, 0.7169], ["Si", 0.6717, 0.8673, 0.3926], ["Si", 0.1211, 0.9137, 0.5198], ["N", 0.7263, 0.2086, 0.4874], ["N", 0.7896, 0.7324, 0.8293], ["O", 0.7342, 0.073, 0.5758], ["N", 0.4956, 0.1028, 0.5544], ["N", 0.9308, 0.8256, 0.2925], ["Si", 0.4101, 0.8307, 0.6319], ["N", 0.4842, 0.941, 0.4722], ["Si", 0.5795, 0.1236, 0.7786], ["N", 0.4102, 0.344, 0.2803], ["N", 0.2789, 0.9842, 0.8979], ["N", 0.595, 0.7415, 0.7128], ["Si", 0.33, 0.5814, 0.7767], ["Si", 0.6359, 0.7284, 0.8222], ["O", 0.001, 0.8264, 0.5629], ["Si", 0.1116, 0.1533, 0.7832], ["Si", 0.4716, 0.964, 0.2729], ["N", 0.3046, 0.8788, 0.6526], ["Si", 0.6126, 0.3853, 0.899], ["N", 0.6462, 0.8799, 0.8063], ["N", 0.7905, 0.7004, 0.6494], ["N", 0.4949, 0.6064, 0.5384], ["N", 0.896, 0.874, 0.7372], ["N", 0.54, 0.481, 0.8904], ["Si", 0.5542, 0.8489, 0.7517], ["N", 0.3, 0.1752, 0.3536], ["O", 0.0424, 0.124, 0.3122], ["Si", 0.8631, 0.3822, 0.4674], ["Si", 0.9519, 0.839, 0.7934], ["N", 0.0033, 0.3813, 0.4483], ["Si", 0.4099, 0.3673, 0.3411], ["O", 0.7217, 0.5212, 0.7709], ["N", 0.5549, 0.6915, 0.4147], ["O", 0.967, 0.3588, 0.8714], ["Si", 0.2549, 0.7981, 0.3549], ["N", 0.6335, 0.2545, 0.7367], ["Si", 0.0994, 0.3101, 0.4467], ["Si", 0.6836, 0.1758, 0.5485], ["N", 0.5354, 0.188, 0.4137], ["Si", 0.9715, 0.9802, 0.4317], ["Si", 0.6676, 0.5332, 0.6324], ["Si", 0.9594, 0.7743, 0.6191], ["O", 0.1689, 0.2833, 0.4991], ["Si", 0.3891, 0.1778, 0.5579], ["N", 0.1696, 0.057, 0.2491], ["O", 0.8242, 0.1643, 0.2082], ["N", 0.4642, 0.5963, 0.8181], ["N", 0.9012, 0.4381, 0.788], ["O", 0.7689, 0.3238, 0.5807], ["N", 0.2937, 0.42, 0.4291], ["Si", 0.2917, 0.2991, 0.7229], ["N", 0.1684, 0.5383, 0.8011], ["Si", 0.771, 0.4149, 0.7497], ["Si", 0.9711, 0.7857, 0.3496], ["N", 0.5438, 0.9306, 0.2199], ["O", 0.0829, 0.7292, 0.3482], ["Si", 0.4458, 0.054, 0.8756], ["Si", 0.4436, 0.3234, 0.6583], ["O", 0.7528, 0.1736, 0.6622], ["Si", 0.8308, 0.3388, 0.8408], ["N", 0.2374, 0.8579, 0.5014], ["Si", 0.4496, 0.5961, 0.6815], ["Si", 0.0553, 0.5993, 0.7785], ["Si", 0.115, 0.1126, 0.3627], ["N", 0.6983, 0.5259, 0.5687], ["N", 0.5206, 0.9584, 0.8852], ["N", 0.6831, 0.7815, 0.3385], ["N", 0.3211, 0.4477, 0.3713], ["O", 0.4256, 0.0911, 0.2674], ["N", 0.8417, 0.9729, 0.6608], ["Si", 0.3182, 0.8435, 0.4449], ["Si", 0.6975, 0.1419, 0.344], ["N", 0.7117, 0.1685, 0.823], ["Si", 0.6581, 0.6352, 0.3761], ["Si", 0.7353, 0.0343, 0.6349], ["O", 0.6614, 0.6549, 0.2487], ["Si", 0.6067, 0.0924, 0.4429], ["N", 0.9906, 0.7023, 0.8059], ["N", 0.6145, 0.3595, 0.652], ["O", 0.2297, 0.065, 0.5442], ["N", 0.0897, 0.6762, 0.7154], ["Si", 0.7604, 0.7916, 0.2816], ["Si", 0.7003, 0.2801, 0.6766], ["N", 0.2973, 0.2348, 0.7811], ["Si", 0.6669, 0.0064, 0.8543], ["N", 0.8022, 0.012, 0.8869], ["O", 0.3855, 0.7375, 0.7539], ["Si", 0.407, 0.933, 0.5281], ["O", 0.566, 0.9979, 0.742], ["N", 0.3526, 0.8343, 0.3062], ["N", 0.297, 0.7055, 0.4063], ["O", 0.5758, 0.9182, 0.6475], ["Si", 0.9822, 0.5704, 0.6713], ["N", 0.5743, 0.4496, 0.3723], ["N", 0.3841, 0.6568, 0.636], ["Si", 0.1078, 0.3859, 0.8411], ["O", 0.2987, 0.1614, 0.449], ["Si", 0.3116, 0.2998, 0.4747], ["Si", 0.3768, 0.6031, 0.405], ["O", 0.0448, 0.2412, 0.8061], ["N", 0.2377, 0.3964, 0.8746], ["O", 0.3621, 0.2206, 0.6128], ["O", 0.7735, 0.4343, 0.4336], ["Si", 0.1878, 0.8639, 0.6918], ["O", 0.2416, 0.9655, 0.7397], ["N", 0.0668, 0.9013, 0.6612], ["N", 0.7659, 0.4467, 0.8656], ["Si", 0.8142, 0.5872, 0.8236], ["N", 0.2945, 0.9334, 0.3988], ["Si", 0.0004, 0.0018, 0.6911], ["N", 0.0552, 0.1579, 0.4144], ["N", 0.8505, 0.4301, 0.6934], ["Si", 0.3592, 0.1085, 0.4026], ["O", 0.9067, 0.5015, 0.5135], ["Si", 0.2772, 0.0652, 0.7886], ["Si", 0.7186, 0.022, 0.2393], ["N", 0.9559, 0.6071, 0.6133], ["Si", 0.7639, 0.8072, 0.6919], ["H", 0.4943, 0.8567, 0.1938], ["H", 0.7968, 0.2348, 0.2085], ["H", 0.1776, 0.9814, 0.2301], ["H", 0.5837, 0.5638, 0.2583], ["H", 0.8959, 0.0449, 0.8704], ["H", 0.212, 0.8798, 0.8952], ["H", 0.8181, 0.0545, 0.921], ["H", 0.2298, 0.0397, 0.9024]]}, "definitions": "The barrier for holes is the channel's valence edge less the insulator's, and that for electrons is the insulator's conduction edge less the channel's. By our own rule, the glass's valence edge passes over one filled level for every 20 anions, which in oxides usually puts it 0.2 to 0.7 eV under the highest, and with nitrogen can put it further. Its conduction edge passes over up to as many empty levels that are spread over fewer than ten atoms.", "notes_on_the_results": {"why_null": "Most of this design's stacks have no gap, so charge can cross their interfaces and pin the line-up. The mean barriers are left null, as are those of each stack with no gap."}, "run_times": ["r²SCAN and HSE06 on the channel in our DFT code, 2 runs (3 to 12 atoms): 8 to 30 s each on 16 vCPUs (AMD EPYC, Intel Xeon).", "melt, quench and vibrations of the glass with PET-MAD, 6 runs (129 atoms): 2,822 to 3,154 s each on 4 vCPUs (AMD EPYC).", "r²SCAN relaxation of the glass in our DFT code, 5 runs (129 atoms): 83 to 142 s each on 16 vCPUs (AMD EPYC, Intel Xeon).", "levels of the glass in our DFT code, once with HSE06 and twice with dielectric-dependent PBE0, 5 runs (129 atoms): 141 to 441 s each on 16 vCPUs (AMD EPYC, Intel Xeon).", "r²SCAN relaxation of the glass in our DFT code, with no result: 363 s on 16 vCPUs (Intel Xeon).", "melt and quench of the film with PET-MAD, 16 runs (150 atoms): 1,749 to 3,215 s each on 4 vCPUs (AMD EPYC).", "relaxation of the sheet on the film with PET-MAD and D3, 16 runs (186 atoms): 266 to 916 s each on 4 vCPUs (AMD EPYC, Intel Xeon).", "r²SCAN+rVV10 relaxation of the stack in our DFT code, 16 runs (186 atoms): 59 to 168 s each on 16 vCPUs (AMD EPYC)."]}